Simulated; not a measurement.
{"material": "amorphous SiO₂/largely crystalline HfO₂ with an oxide layer of 50% Sn and 50% Sr", "family": "dipole layers between amorphous silica and largely crystalline hafnia", "design": {"dopant": "Sr", "codopant": "Sn", "share": 50}, "added_cations_1e14_per_cm2": {"Sn": 3.63, "Sr": 3.63}, "method": "Learned potentials made this structure. NEP89 quenched the two films, and PET-MAD relaxed them, and then, with every mass set to 25 u, melted the middle of the stack at 5000 K, held it at 3200 K for 4.5 ps, cooled it to 1400 K in 9 ps and then to 100 K, and relaxed it. r²SCAN at 500 eV (PAW, Γ point, dipole correction) then relaxed it for up to 12 steps, towards 0.12 eV/Å. Atoms tagged 0 stayed where the potentials put them, and those tagged 2 moved as one body. The undoped stacks' and crystalline oxides' values were calculated beforehand in the DFT code, with the same PAW files. A threshold shift is the vacuum step of a blank, which is the same stack with a layer of HfO₂, less this stack's.", "check_against_measurements": "This method missed its check: for six elements, differences between mean shifts were 0.32 V off, where 0.25 was allowed and predicting no change gives 0.44. That supports a large change's direction, and not its size. The other quantities are unchecked. No measured shift was compared for Sn. Measured with Sr alone, in other stacks: the most negative of five caps of unknown dose (Kirsch et al., Applied Physics Letters, 2008), whose shifts were 0.25 to 0.6 V in size (Sivasubramani et al., VLSI Symposium 2007).", "limits": "There is no silicon channel, gate metal or fixed charge, and the layer was put at the interface by hand. The potentials have no explicit long-range electrostatics. PET-MAD's energies favour large dipoles more than r²SCAN's do, so it probably exaggerates differences between layers. The slab's free faces can set its gap. The melt's height is fixed by an assumed volume for each oxide, which the added thickness mostly repeats.", "note": "This is one small glass. Its step scatters from glass to glass by 0.6 to 1.2 V, depending on the layer, so only the mean of many is a prediction. A state's shares are as the DFT code divides it among the atoms, and another division would give other shares.", "zero_of_the_shifts": "The blank only adds HfO₂ to HfO₂, which should shift nothing, yet its vacuum step lies 0.26 ± 0.05 V from that of the stack with no layer, for an unknown cause. So the zero of these shifts is unsure by about that much, and those from the blank were mostly more negative than the measured ones.", "threshold_shift_of_all_cells_V": {"mean": -0.624, "standard_error": 0.077, "cells": 123, "mean_from_the_stack_with_no_layer": -0.378}, "r2SCAN": {"vacuum_step_hafnia_less_silica_eV": -1.021, "slab_gap_eV": 2.594, "highest_filled_state_shares": {"O": 0.94, "Si": 0.04, "Hf": 0.0, "Sn": 0.0, "Sr": 0.02}, "lowest_empty_state_shares": {"O": 0.59, "Si": 0.03, "Hf": 0.03, "Sn": 0.34, "Sr": 0.01}, "threshold_shift_V": -0.528, "largest_force_left_eV_per_angstrom": 0.086, "dopants": {"Sn": {"effective_coordination_number": 4.83, "oxygen_bond_angstrom": 2.026, "share_of_its_oxygens_on_Si": 0.56, "share_of_its_oxygens_on_Hf": 0.38}, "Sr": {"effective_coordination_number": 5.93, "oxygen_bond_angstrom": 2.554, "share_of_its_oxygens_on_Si": 0.68, "share_of_its_oxygens_on_Hf": 0.36}}, "Si_O_Si_bridges": 40, "oxygens_on_one_Si": 16, "O_O_bonds": 0}, "structure_from_the_learned_potentials": {"cell_angstrom": [10.5, 10.5, 29.0], "elements": "O O Si O O O O O O O Si O O O Si Si O O Si Si O O Si Si O O Si O Si Si O Si Si Si Si Si O Si Si O Si O Si O O O O O Si O O O O O O Si O O O O O O O Si O O Si O O O O O Hf O O Hf O O O O O Hf Hf Hf O Hf O O O O Hf O O O Hf O O Hf Hf O O O O O O O Hf O O O Hf Hf Hf O O O O O O O O Hf O O O Hf Hf Hf O Hf O Hf O O Hf O O O O Hf Hf Hf O O O Sn O O O O Sn Sn O Sn O Sr O O Sr O O Sr O Sr", "tags": "01011101001011010000100101111100011100000000010100001111011111011111100021121221221111222221221111221121121221112112212122112112122221121122122111111111111111111111", "positions_angstrom": [[8.918, 8.432, 8.407], [1.612, 1.734, 13.576], [9.775, 1.052, 7.173], [7.849, 10.123, 10.06], [9.828, 8.842, 11.011], [3.251, 0.202, 12.306], [4.837, 8.443, 8.005], [6.974, 4.398, 13.859], [6.283, 1.078, 8.621], [0.777, 1.049, 6.586], [4.085, 9.805, 11.288], [5.702, 6.305, 5.577], [0.577, 0.547, 11.203], [4.713, 6.633, 9.99], [7.134, 6.383, 6.449], [10.275, 9.982, 12.111], [3.78, 4.45, 5.322], [2.109, 9.531, 5.461], [1.842, 8.138, 6.303], [5.511, 2.351, 7.975], [9.02, 0.224, 12.893], [2.535, 3.349, 7.276], [4.111, 5.93, 5.972], [9.393, 4.215, 10.379], [6.579, 3.515, 7.753], [0.664, 9.202, 13.181], [0.394, 1.53, 9.963], [4.386, 5.776, 12.536], [8.392, 8.118, 15.366], [8.507, 8.634, 9.988], [4.159, 5.885, 7.596], [8.142, 3.76, 7.475], [2.794, 3.078, 8.845], [5.463, 1.914, 15.163], [1.598, 4.985, 10.993], [0.778, 3.115, 13.555], [8.94, 2.442, 6.874], [2.239, 0.499, 6.159], [9.228, 8.556, 6.817], [8.087, 7.658, 6.047], [5.133, 6.892, 8.44], [8.111, 5.044, 6.45], [3.501, 2.99, 6.011], [4.367, 2.756, 9.044], [4.866, 2.257, 6.501], [10.222, 2.845, 10.632], [2.849, 6.98, 5.654], [8.41, 4.534, 11.608], [3.508, 9.333, 8.335], [3.264, 0.193, 7.44], [6.653, 6.576, 7.991], [2.259, 8.384, 7.872], [5.5, 0.006, 11.021], [1.391, 4.197, 12.446], [2.249, 6.458, 11.225], [2.932, 0.78, 13.77], [0.204, 7.961, 6.359], [2.455, 4.287, 9.855], [7.185, 2.023, 11.092], [7.72, 7.458, 10.672], [4.183, 8.296, 11.89], [9.746, 9.123, 15.511], [8.663, 4.085, 8.986], [6.71, 0.725, 10.211], [3.319, 9.701, 9.872], [0.087, 5.353, 10.469], [3.874, 6.752, 11.408], [1.842, 1.877, 9.35], [8.714, 4.869, 16.118], [9.102, 10.183, 6.564], [2.8, 1.732, 5.228], [9.939, 0.973, 8.793], [10.45, 8.046, 23.345], [5.214, 0.004, 20.117], [8.759, 5.202, 20.009], [6.949, 2.798, 23.347], [0.156, 2.464, 17.943], [1.702, 4.091, 23.719], [3.449, 1.323, 21.958], [2.395, 7.691, 16.696], [10.448, 9.297, 21.761], [3.449, 2.796, 23.345], [5.203, 1.259, 18.352], [10.422, 8.984, 19.564], [5.21, 8.146, 19.026], [8.786, 6.286, 18.187], [8.7, 1.652, 23.772], [3.449, 6.574, 21.959], [6.95, 6.573, 21.959], [8.698, 9.341, 23.719], [8.7, 5.46, 22.246], [8.729, 10.393, 20.103], [10.45, 6.575, 21.955], [1.698, 1.65, 23.769], [1.796, 1.187, 18.58], [5.178, 2.71, 19.791], [1.899, 7.934, 19.604], [0.033, 3.825, 19.686], [3.45, 8.047, 23.346], [5.199, 1.65, 23.771], [9.666, 2.863, 13.586], [6.982, 2.349, 18.137], [10.449, 1.324, 21.959], [1.643, 5.244, 20.084], [8.488, 7.865, 19.545], [5.2, 6.9, 23.771], [1.32, 8.594, 15.143], [6.948, 9.296, 21.763], [10.448, 4.048, 21.765], [5.368, 0.794, 16.301], [6.898, 9.073, 19.675], [8.678, 1.165, 18.433], [6.951, 8.046, 23.346], [3.417, 2.338, 18.082], [8.814, 2.662, 19.781], [5.195, 4.091, 23.72], [8.696, 4.093, 23.721], [0.052, 5.014, 17.918], [6.95, 1.324, 21.959], [3.427, 10.318, 18.142], [8.702, 6.9, 23.772], [5.199, 0.21, 22.246], [10.426, 7.548, 18.075], [1.716, 2.663, 19.947], [3.449, 4.047, 21.761], [3.506, 3.97, 19.543], [6.857, 3.895, 19.594], [1.698, 0.211, 22.244], [5.188, 5.139, 20.149], [5.199, 5.461, 22.247], [5.198, 9.341, 23.72], [8.698, 0.212, 22.246], [6.949, 4.046, 21.763], [3.154, 5.119, 17.92], [3.554, 9.09, 19.689], [1.697, 9.341, 23.717], [1.059, 3.791, 15.046], [6.989, 5.134, 17.968], [3.449, 9.295, 21.762], [10.449, 2.797, 23.347], [1.725, 6.475, 18.199], [1.698, 5.461, 22.247], [1.698, 6.9, 23.771], [7.044, 10.304, 18.135], [5.395, 3.392, 15.829], [7.763, 2.98, 12.762], [9.042, 1.599, 16.215], [5.5, 6.401, 15.432], [2.701, 10.095, 14.855], [6.895, 1.648, 14.237], [6.703, 4.926, 15.862], [10.057, 3.479, 16.314], [4.175, 1.768, 14.167], [8.475, 0.356, 14.78], [7.907, 7.436, 16.744], [10.308, 6.901, 12.552], [1.726, 10.419, 20.15], [7.261, 9.318, 15.081], [6.725, 6.489, 12.589], [8.529, 7.159, 14.113], [0.016, 10.446, 18.212], [5.152, 8.636, 16.455], [1.482, 6.91, 14.299], [3.341, 5.374, 14.858]]}, "structure_after_r2SCAN": {"cell_angstrom": [10.5, 10.5, 29.0], "elements": "O O Si O O O O O O O Si O O O Si Si O O Si Si O O Si Si O O Si O Si Si O Si Si Si Si Si O Si Si O Si O Si O O O O O Si O O O O O O Si O O O O O O O Si O O Si O O O O O Hf O O Hf O O O O O Hf Hf Hf O Hf O O O O Hf O O O Hf O O Hf Hf O O O O O O O Hf O O O Hf Hf Hf O O O O O O O O Hf O O O Hf Hf Hf O Hf O Hf O O Hf O O O O Hf Hf Hf O O O Sn O O O O Sn Sn O Sn O Sr O O Sr O O Sr O Sr", "tags": "01011101001011010000100101111100011100000000010100001111011111011111100021121221221111222221221111221121121221112112212122112112122221121122122111111111111111111111", "positions_angstrom": [[8.918, 8.432, 8.407], [1.63, 1.843, 13.207], [9.775, 1.052, 7.173], [7.847, 10.139, 10.053], [9.783, 8.818, 11.027], [3.26, 0.057, 12.376], [4.837, 8.443, 8.005], [7.0, 4.418, 13.622], [6.283, 1.078, 8.621], [0.777, 1.049, 6.586], [4.142, 9.811, 11.291], [5.702, 6.305, 5.577], [0.623, 0.467, 11.117], [4.755, 6.614, 9.981], [7.134, 6.383, 6.449], [10.278, 9.985, 12.081], [3.78, 4.45, 5.322], [2.109, 9.531, 5.461], [1.842, 8.138, 6.303], [5.511, 2.351, 7.975], [9.069, 0.394, 12.753], [2.535, 3.349, 7.276], [4.111, 5.93, 5.972], [9.489, 4.26, 10.306], [6.579, 3.515, 7.753], [0.612, 9.209, 13.199], [0.403, 1.521, 9.956], [4.262, 5.748, 12.455], [8.244, 8.16, 15.095], [8.487, 8.646, 9.975], [4.159, 5.885, 7.596], [8.142, 3.76, 7.475], [2.794, 3.078, 8.845], [5.473, 2.028, 14.872], [1.645, 5.143, 10.816], [0.905, 3.256, 13.336], [8.94, 2.442, 6.874], [2.239, 0.499, 6.159], [9.228, 8.556, 6.817], [8.087, 7.658, 6.047], [5.133, 6.892, 8.44], [8.111, 5.044, 6.45], [3.501, 2.99, 6.011], [4.367, 2.756, 9.044], [4.866, 2.257, 6.501], [10.263, 2.86, 10.632], [2.849, 6.98, 5.654], [8.562, 4.629, 11.553], [3.508, 9.333, 8.335], [3.264, 0.193, 7.44], [6.653, 6.576, 7.991], [2.259, 8.384, 7.872], [5.512, 0.106, 11.053], [1.415, 4.4, 12.273], [2.25, 6.632, 11.054], [2.845, 0.857, 13.707], [0.204, 7.961, 6.359], [2.52, 4.368, 9.76], [7.243, 2.104, 10.961], [7.646, 7.475, 10.58], [4.321, 8.289, 11.86], [9.501, 9.25, 15.31], [8.663, 4.085, 8.986], [6.731, 0.76, 10.193], [3.364, 9.691, 9.881], [0.144, 5.421, 10.248], [3.872, 6.791, 11.35], [1.851, 1.897, 9.365], [8.851, 4.968, 15.767], [9.102, 10.183, 6.564], [2.8, 1.732, 5.228], [9.939, 0.973, 8.793], [10.697, 8.083, 22.842], [5.469, -0.004, 19.633], [8.994, 5.263, 19.526], [7.197, 2.835, 22.844], [0.314, 2.513, 17.45], [1.95, 4.128, 23.216], [3.697, 1.36, 21.454], [2.725, 7.834, 16.455], [10.695, 9.334, 21.258], [3.697, 2.833, 22.842], [5.423, 1.284, 17.95], [10.658, 9.058, 19.052], [5.412, 8.158, 18.586], [8.996, 6.325, 17.718], [8.947, 1.689, 23.268], [3.697, 6.61, 21.456], [7.198, 6.61, 21.456], [8.945, 9.378, 23.216], [8.947, 5.497, 21.743], [9.008, 10.433, 19.602], [10.698, 6.612, 21.452], [1.946, 1.687, 23.266], [2.033, 1.232, 18.043], [5.379, 2.736, 19.372], [2.026, 7.966, 19.18], [0.25, 3.859, 19.2], [3.697, 8.084, 22.843], [5.447, 1.687, 23.268], [9.775, 3.102, 13.546], [7.194, 2.384, 17.732], [10.696, 1.361, 21.455], [1.894, 5.285, 19.589], [8.826, 7.923, 19.064], [5.448, 6.937, 23.268], [1.138, 8.66, 15.272], [7.196, 9.333, 21.259], [10.696, 4.085, 21.262], [5.546, 0.829, 15.926], [7.133, 9.066, 19.151], [8.899, 1.229, 17.984], [7.198, 8.082, 22.843], [3.664, 2.389, 17.611], [9.051, 2.71, 19.339], [5.443, 4.128, 23.216], [8.944, 4.13, 23.218], [0.243, 5.093, 17.488], [7.197, 1.36, 21.456], [3.674, 10.365, 17.708], [8.949, 6.937, 23.268], [5.447, 0.247, 21.743], [10.67, 7.691, 17.315], [1.931, 2.704, 19.414], [3.697, 4.084, 21.258], [3.726, 4.008, 19.044], [7.064, 3.914, 19.156], [1.946, 0.248, 21.741], [5.399, 5.175, 19.647], [5.447, 5.498, 21.744], [5.446, 9.378, 23.216], [8.946, 0.249, 21.743], [7.197, 4.082, 21.26], [3.334, 5.168, 17.406], [3.742, 9.092, 19.212], [1.945, 9.378, 23.214], [1.291, 3.835, 14.827], [7.182, 5.188, 17.586], [3.697, 9.332, 21.259], [10.697, 2.834, 22.844], [1.895, 6.494, 17.773], [1.946, 5.498, 21.744], [1.946, 6.937, 23.268], [7.298, 10.339, 17.662], [5.474, 3.476, 15.584], [7.886, 3.03, 12.597], [9.076, 1.652, 15.839], [5.605, 6.476, 15.056], [2.425, 10.362, 14.914], [6.871, 1.723, 13.921], [6.792, 5.019, 15.558], [10.114, 3.502, 15.843], [4.094, 1.878, 14.021], [8.3, 0.349, 14.57], [7.842, 7.513, 16.51], [10.339, 6.875, 12.536], [1.948, 10.477, 19.634], [7.088, 9.276, 14.641], [6.643, 6.52, 12.451], [8.483, 7.133, 13.92], [0.297, 10.465, 17.644], [5.057, 8.694, 16.037], [1.256, 6.953, 14.474], [3.389, 5.436, 14.772]]}, "run_times": ["melt and quench of 2 cells with the learned potential PET-MAD, 64 runs (164 atoms): 2,154 to 6,388 s each on 4 vCPUs (AMD EPYC, Intel Xeon).", "r²SCAN relaxation, 127 runs (164 atoms): 113 to 1,072 s each on 16 vCPUs (AMD EPYC, Intel Xeon).", "HSE06 single point, 3 runs (164 atoms): 432 to 1,224 s each on 16 vCPUs (AMD EPYC, Intel Xeon)."]}